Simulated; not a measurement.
{"formula": "LaMgCoAl2", "space_group": "P4/mmm", "property": "relaxed structure and formation energy", "method": {"name": "r²SCAN", "program": "dft", "known_error": "On magnetic metals in our tests, it missed measured formation enthalpies by 0.08 eV per atom and volumes by 2% on average. Its competing phases and elements may have used any of our builds. Put on one zero, their energies agreed within 0.13 meV per atom in nine of ten, but about one magnetic run in fifty ended in another state."}, "notes": ["A learned potential took the relaxation's first steps, and DFT finished it. No distortion of lower symmetry was looked for, except any that an order of spins or orbitals brings, so the crystal may be unstable against one.", "The hull is built from a list of measured and predicted phases of these elements, in the same method. Most of those were relaxed by a learned potential and then loosely by DFT, which in a few left the potential's cell as it was.", "In our tests the cohesive energies of 22 transition metals missed by 0.4 eV per atom on average, and a compound carries its elements' errors in proportion.", "The states at the Fermi level are averaged over about 0.1 eV.", "Our list of phases has no other structure of this formula, so none was compared.", "r²SCAN puts the magnetic metals Cr, Fe and Co too low in energy beside many of their compounds, so one that has been made can seem unstable, most of all where that element is among its competing phases. In our tests, the formation energies of CoSb, Co₂P, Zr₂Co, HfCo₂, FeGe, FeSi and Cr₃Si lay about 0.1 to 0.2 eV per atom above measured ones, but those of Pt's alloys with Cr or Fe (CrPt₃, FePt, FePt₃ and Fe₃Pt) lay about as far below."], "caution": "Some of these results are doubtful; see the notes after them.", "values": {"formation_energy_eV_per_atom": -0.317, "energy_above_hull_meV_per_atom": 109, "cohesive_energy_eV_per_atom": 3.83, "band_gap_eV": 0.0, "states_at_fermi_level_per_eV_per_atom": 0.18, "unenhanced_sommerfeld_coefficient_mJ_per_K2_per_mol_of_atoms": 0.42, "density_g_per_cm3": 4.57, "volume_Å3_per_atom": 20.05, "magnetic_order": "antiferromagnetic", "kind_of_order_is_decided_in_this_method": true, "net_moment_μB_per_formula_unit": 0.0, "dimensions_of_bonding": 3, "is_polar": false, "nearest_neighbours_Å": {"Co–Al": 2.29, "Mg–Co": 2.38, "La–Mg": 3.24}, "neighbours": {"La": "4 Mg at 3.24 Å and 8 Al at 3.31 Å [cuboctahedron]", "Mg": "2 Co at 2.38 Å (180° apart) and 4 La at 3.24 Å", "Co": "4 Al at 2.29 Å and 2 Mg at 2.38 Å", "Al": "2 Co at 2.29 Å (180° apart), 4 Al at 3.24 Å, 4 La at 3.31 Å and 4 Mg at 3.31 Å"}, "lowest_mixture_of_other_formulas": [{"formula": "CoAl", "space_group": "Pm-3m", "share_of_atoms": 0.4, "formation_energy_eV_per_atom": -0.537, "structure_is_from": "the Materials Project"}, {"formula": "LaMg3", "space_group": "Fm-3m", "share_of_atoms": 0.267, "formation_energy_eV_per_atom": -0.152, "structure_is_from": "the Materials Project"}, {"formula": "LaAl2", "space_group": "Fd-3m", "share_of_atoms": 0.2, "formation_energy_eV_per_atom": -0.541, "structure_is_from": "the Materials Project"}, {"formula": "LaAl", "space_group": "Cmcm", "share_of_atoms": 0.133, "formation_energy_eV_per_atom": -0.466, "structure_is_from": "the Materials Project"}], "energy_above_that_mixture_meV_per_atom": 109}, "structure": {"cell": {"a": 4.585, "c": 4.768}, "sites": [["La", "1a", 0, 0, 0], ["Mg", "1c", 0.5, 0.5, 0], ["Co", "1d", 0.5, 0.5, 0.5], ["Al", "2e", 0, 0.5, 0.5]], "relaxed_in": "r²SCAN", "before_relaxation": {"source": "a calculated one from the Alexandria database", "space_group": "P4/mmm", "cell": {"a": 4.599, "c": 4.778}, "sites": [["La", "1a", 0, 0, 0], ["Mg", "1c", 0.5, 0.5, 0], ["Co", "1d", 0.5, 0.5, 0.5], ["Al", "2e", 0, 0.5, 0.5]]}}, "notes_on_the_results": {"notes": ["The formation energy is relative to double hcp La, hcp Mg, ferromagnetic fcc Co (lower in r²SCAN than its usual form) and fcc Al.", "Only some starts reach its moments, and DFT often gives such a metal moments that the real one lacks, so this one's may not be real.", "Its electrons could fill whole bands, but these overlap the next by at least 1.02 eV."]}, "run_times": {"relaxation_and_ground_state": ["The learned potential PET-OMat, first guess at the structure, which DFT may not use (5 atoms): 8 s on 4 vCPUs (Intel Xeon).", "r²SCAN single point, 15 runs: from 7 s (5 atoms, 320 k-points, light settings) to 28 s (10 atoms, 160 k-points, spin-polarised, light settings) on 4 vCPUs, summing to 3.7 min.", "r²SCAN single point (10 atoms, 432 k-points, spin-polarised): 12 s on 16 vCPUs (Intel Xeon).", "r²SCAN relaxation, 2 runs (5 atoms, 360 k-points): 11 s (5 steps) and 13 s (4 steps) on 4 vCPUs.", "r²SCAN relaxation (10 atoms, 192 k-points, spin-polarised, 5 steps): 15 s on 16 vCPUs (Intel Xeon).", "r²SCAN single point with band energies (10 atoms, 432 k-points, bands at 121 k-points, spin-polarised): 23 s on 16 vCPUs (Intel Xeon).", "Together these used 30 vCPU-minutes."]}}